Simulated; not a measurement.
{"series": "addition to dangling bonds, as the reaction changes (crystal: Ge; face: (001)-2×1; cover of the other sites: none; at the two atoms of one dimer (bare Ge and bare Ge))", "what_changes": "the reaction", "about": "These values are gathered from the members' own records, and the series may have further members that aren't given here. A pair of members is compared in the methods that have both. The methods disagree on it if two put it in opposite orders, each by more than any stated margin, and it's otherwise too close to tell if one is within that margin. Signs are counted likewise. A percentage is null where the mean size is within the margin. Agreement between methods doesn't show that they're right.", "quantities": [{"quantity": "the barrier from the lowest earlier minimum on the surface to the saddle, in eV", "methods_and_checks": ["Plane-wave PAW DFT on slabs in the DFT code, with no zero-point terms. A learned potential proposed the structures, r²SCAN+rVV10 converged them, and any other method is a single point on those. This sort of step missed our check against measurements. Against the measured activation energy of acetylene's sticking on Si(001), with zero-point terms added and the lowest of our mechanisms, r²SCAN+rVV10 was 0.50 eV too low (311% of its size). On the same structures the error was 0.48 eV (302%) in HSE06-D3(BJ), 0.41 eV (255%) in rev-vdW-DF2, 0.01 eV (6%) in RPBE. An apparent activation energy of sticking is only a rough measure of the saddle's energy from the gas. RPBE has no dispersion term, so can put a state that dispersion binds, as it does a large adsorbed molecule, far too high. The methods' agreement is therefore also counted without it."], "members": [{"member": "C₂H₂(g) → C₂H₂*", "r²SCAN+rVV10": 0.2, "HSE06-D3(BJ)": 0.3, "rev-vdW-DF2": 0.22, "RPBE": 0.21}, {"member": "C₂H₄(g) → C₂H₄*", "r²SCAN+rVV10": 0.31, "HSE06-D3(BJ)": 0.37, "rev-vdW-DF2": 0.32, "RPBE": 0.27}, {"member": "GeCl₂(g) → GeCl₂*", "note": "A path with no barrier was found."}, {"member": "GeH₂(g) → GeH₂*", "note": "A path with no barrier was found."}, {"member": "SiCl₂(g) → SiCl₂*", "note": "A path with no barrier was found."}, {"member": "SiH₂(g) → SiH₂*", "note": "A path with no barrier was found."}, {"member": "SnCl₂(g) → SnCl₂*", "note": "A path with no barrier was found."}], "agreement": {"margin": 0.03, "all methods but RPBE": {"on_each_member's_sign": {"agree": 2, "disagree": 0}, "on_each_pair's_order": {"agree": 1, "disagree": 0}}, "all methods": {"on_each_member's_sign": {"agree": 2, "disagree": 0}, "on_each_pair's_order": {"agree": 1, "disagree": 0}}, "HSE06-D3(BJ) against r²SCAN+rVV10": {"on_each_member's_sign": {"agree": 2, "disagree": 0}, "on_each_pair's_order": {"agree": 1, "disagree": 0}, "mean_difference": 0.08, "mean_absolute_difference_as_percent_of_the_mean_size": 31.4, "mean_absolute_difference_in_changes_between_members_as_percent_of_their_mean_size": 36.4}, "rev-vdW-DF2 against r²SCAN+rVV10": {"on_each_member's_sign": {"agree": 2, "disagree": 0}, "on_each_pair's_order": {"agree": 1, "disagree": 0}, "mean_difference": 0.015, "mean_absolute_difference_as_percent_of_the_mean_size": 5.9, "mean_absolute_difference_in_changes_between_members_as_percent_of_their_mean_size": 9.1}, "RPBE against r²SCAN+rVV10": {"on_each_member's_sign": {"agree": 2, "disagree": 0}, "on_each_pair's_order": {"agree": 1, "disagree": 0}, "mean_difference": -0.015, "mean_absolute_difference_as_percent_of_the_mean_size": 9.8, "mean_absolute_difference_in_changes_between_members_as_percent_of_their_mean_size": 45.5}}}, {"quantity": "the largest rise on the whole way from the reactants to the products, any desorption included, in eV", "methods_and_checks": ["Plane-wave PAW DFT on slabs in the DFT code, with no zero-point terms. A learned potential proposed the structures, r²SCAN+rVV10 converged them, and any other method is a single point on those. This sort of step missed our check against measurements. Against the measured activation energy of acetylene's sticking on Si(001), with zero-point terms added and the lowest of our mechanisms, r²SCAN+rVV10 was 0.50 eV too low (311% of its size). On the same structures the error was 0.48 eV (302%) in HSE06-D3(BJ), 0.41 eV (255%) in rev-vdW-DF2, 0.01 eV (6%) in RPBE. An apparent activation energy of sticking is only a rough measure of the saddle's energy from the gas. RPBE has no dispersion term, so can put a state that dispersion binds, as it does a large adsorbed molecule, far too high. The methods' agreement is therefore also counted without it."], "members": [{"member": "C₂H₂(g) → C₂H₂*", "r²SCAN+rVV10": 0.2, "HSE06-D3(BJ)": 0.3, "rev-vdW-DF2": 0.22, "RPBE": 0.21}, {"member": "C₂H₄(g) → C₂H₄*", "r²SCAN+rVV10": 0.31, "HSE06-D3(BJ)": 0.37, "rev-vdW-DF2": 0.32, "RPBE": 0.27}, {"member": "GeCl₂(g) → GeCl₂*", "note": "A path with no barrier was found. The rise from the adsorbed complex is unknown."}, {"member": "GeH₂(g) → GeH₂*", "note": "No saddle was found.", "r²SCAN+rVV10": 0.0}, {"member": "SiCl₂(g) → SiCl₂*", "note": "A path with no barrier was found. The rise from the adsorbed complex is unknown."}, {"member": "SiH₂(g) → SiH₂*", "note": "No saddle was found. Its own record lists a doubt.", "r²SCAN+rVV10": 0.0}, {"member": "SnCl₂(g) → SnCl₂*", "note": "A path with no barrier was found. The rise from the adsorbed complex is unknown."}], "agreement": {"margin": 0.03, "all methods but RPBE": {"on_each_member's_sign": {"agree": 2, "disagree": 0}, "on_each_pair's_order": {"agree": 1, "disagree": 0}}, "all methods": {"on_each_member's_sign": {"agree": 2, "disagree": 0}, "on_each_pair's_order": {"agree": 1, "disagree": 0}}, "HSE06-D3(BJ) against r²SCAN+rVV10": {"on_each_member's_sign": {"agree": 2, "disagree": 0}, "on_each_pair's_order": {"agree": 1, "disagree": 0}, "mean_difference": 0.08, "mean_absolute_difference_as_percent_of_the_mean_size": 31.4, "mean_absolute_difference_in_changes_between_members_as_percent_of_their_mean_size": 36.4}, "rev-vdW-DF2 against r²SCAN+rVV10": {"on_each_member's_sign": {"agree": 2, "disagree": 0}, "on_each_pair's_order": {"agree": 1, "disagree": 0}, "mean_difference": 0.015, "mean_absolute_difference_as_percent_of_the_mean_size": 5.9, "mean_absolute_difference_in_changes_between_members_as_percent_of_their_mean_size": 9.1}, "RPBE against r²SCAN+rVV10": {"on_each_member's_sign": {"agree": 2, "disagree": 0}, "on_each_pair's_order": {"agree": 1, "disagree": 0}, "mean_difference": -0.015, "mean_absolute_difference_as_percent_of_the_mean_size": 9.8, "mean_absolute_difference_in_changes_between_members_as_percent_of_their_mean_size": 45.5}}}, {"quantity": "the saddle's energy from the gas, in eV", "methods_and_checks": ["Plane-wave PAW DFT on slabs in the DFT code, with no zero-point terms. A learned potential proposed the structures, r²SCAN+rVV10 converged them, and any other method is a single point on those. This sort of step missed our check against measurements. Against the measured activation energy of acetylene's sticking on Si(001), with zero-point terms added and the lowest of our mechanisms, r²SCAN+rVV10 was 0.50 eV too low (311% of its size). On the same structures the error was 0.48 eV (302%) in HSE06-D3(BJ), 0.41 eV (255%) in rev-vdW-DF2, 0.01 eV (6%) in RPBE. An apparent activation energy of sticking is only a rough measure of the saddle's energy from the gas. RPBE has no dispersion term, so can put a state that dispersion binds, as it does a large adsorbed molecule, far too high. The methods' agreement is therefore also counted without it."], "members": [{"member": "C₂H₂(g) → C₂H₂*", "r²SCAN+rVV10": -0.33, "HSE06-D3(BJ)": -0.25, "rev-vdW-DF2": -0.19, "RPBE": 0.21}, {"member": "C₂H₄(g) → C₂H₄*", "r²SCAN+rVV10": -0.44, "HSE06-D3(BJ)": -0.37, "rev-vdW-DF2": -0.26, "RPBE": 0.21}, {"member": "GeCl₂(g) → GeCl₂*", "note": "A path with no barrier was found."}, {"member": "GeH₂(g) → GeH₂*", "note": "A path with no barrier was found."}, {"member": "SiCl₂(g) → SiCl₂*", "note": "A path with no barrier was found."}, {"member": "SiH₂(g) → SiH₂*", "note": "A path with no barrier was found."}, {"member": "SnCl₂(g) → SnCl₂*", "note": "A path with no barrier was found."}], "agreement": {"margin": 0.03, "all methods but RPBE": {"on_each_member's_sign": {"agree": 2, "disagree": 0}, "on_each_pair's_order": {"agree": 1, "disagree": 0}}, "all methods": {"on_each_member's_sign": {"agree": 0, "disagree": 2}, "on_each_pair's_order": {"agree": 0, "disagree": 0, "too_close_to_tell": 1}}, "HSE06-D3(BJ) against r²SCAN+rVV10": {"on_each_member's_sign": {"agree": 2, "disagree": 0}, "on_each_pair's_order": {"agree": 1, "disagree": 0}, "mean_difference": 0.075, "mean_absolute_difference_as_percent_of_the_mean_size": 19.5, "mean_absolute_difference_in_changes_between_members_as_percent_of_their_mean_size": 9.1}, "rev-vdW-DF2 against r²SCAN+rVV10": {"on_each_member's_sign": {"agree": 2, "disagree": 0}, "on_each_pair's_order": {"agree": 1, "disagree": 0}, "mean_difference": 0.16, "mean_absolute_difference_as_percent_of_the_mean_size": 41.6, "mean_absolute_difference_in_changes_between_members_as_percent_of_their_mean_size": 36.4}, "RPBE against r²SCAN+rVV10": {"on_each_member's_sign": {"agree": 0, "disagree": 2}, "on_each_pair's_order": {"agree": 0, "disagree": 0, "too_close_to_tell": 1}, "mean_difference": 0.595, "mean_absolute_difference_as_percent_of_the_mean_size": 154.5, "mean_absolute_difference_in_changes_between_members_as_percent_of_their_mean_size": 100.0}}}, {"quantity": "the adsorption energy, in eV", "methods_and_checks": ["Plane-wave PAW DFT on slabs in the DFT code, with no zero-point terms. A learned potential proposed the structures, r²SCAN+rVV10 converged them, and any other method is a single point on those. This sort of step missed our check against measurements. Against the measured activation energy of acetylene's sticking on Si(001), with zero-point terms added and the lowest of our mechanisms, r²SCAN+rVV10 was 0.50 eV too low (311% of its size). On the same structures the error was 0.48 eV (302%) in HSE06-D3(BJ), 0.41 eV (255%) in rev-vdW-DF2, 0.01 eV (6%) in RPBE. An apparent activation energy of sticking is only a rough measure of the saddle's energy from the gas. RPBE has no dispersion term, so can put a state that dispersion binds, as it does a large adsorbed molecule, far too high. The methods' agreement is therefore also counted without it."], "members": [{"member": "C₂H₂(g) → C₂H₂*", "r²SCAN+rVV10": -0.54, "HSE06-D3(BJ)": -0.56, "rev-vdW-DF2": -0.41, "RPBE": 0.0}, {"member": "C₂H₄(g) → C₂H₄*", "r²SCAN+rVV10": -0.74, "HSE06-D3(BJ)": -0.73, "rev-vdW-DF2": -0.58, "RPBE": -0.06}, {"member": "GeCl₂(g) → GeCl₂*", "note": "The gas was only found bound by one of the step's own new bonds."}, {"member": "SiCl₂(g) → SiCl₂*", "note": "The gas was only found bound by one of the step's own new bonds."}, {"member": "SnCl₂(g) → SnCl₂*", "note": "The gas was only found bound by one of the step's own new bonds."}], "agreement": {"margin": 0.03, "all methods but RPBE": {"on_each_member's_sign": {"agree": 2, "disagree": 0}, "on_each_pair's_order": {"agree": 1, "disagree": 0}}, "all methods": {"on_each_member's_sign": {"agree": 1, "disagree": 0, "too_close_to_tell": 1}, "on_each_pair's_order": {"agree": 1, "disagree": 0}}, "HSE06-D3(BJ) against r²SCAN+rVV10": {"on_each_member's_sign": {"agree": 2, "disagree": 0}, "on_each_pair's_order": {"agree": 1, "disagree": 0}, "mean_difference": -0.005, "mean_absolute_difference_as_percent_of_the_mean_size": 2.3, "mean_absolute_difference_in_changes_between_members_as_percent_of_their_mean_size": 15.0}, "rev-vdW-DF2 against r²SCAN+rVV10": {"on_each_member's_sign": {"agree": 2, "disagree": 0}, "on_each_pair's_order": {"agree": 1, "disagree": 0}, "mean_difference": 0.145, "mean_absolute_difference_as_percent_of_the_mean_size": 22.7, "mean_absolute_difference_in_changes_between_members_as_percent_of_their_mean_size": 15.0}, "RPBE against r²SCAN+rVV10": {"on_each_member's_sign": {"agree": 1, "disagree": 0, "too_close_to_tell": 1}, "on_each_pair's_order": {"agree": 1, "disagree": 0}, "mean_difference": 0.61, "mean_absolute_difference_as_percent_of_the_mean_size": 95.3, "mean_absolute_difference_in_changes_between_members_as_percent_of_their_mean_size": 70.0}}}, {"quantity": "the reaction energy, in eV", "methods_and_checks": ["Plane-wave PAW DFT on slabs in the DFT code, with no zero-point terms. A learned potential proposed the structures, r²SCAN+rVV10 converged them, and any other method is a single point on those. This sort of step missed our check against measurements. Against the measured activation energy of acetylene's sticking on Si(001), with zero-point terms added and the lowest of our mechanisms, r²SCAN+rVV10 was 0.50 eV too low (311% of its size). On the same structures the error was 0.48 eV (302%) in HSE06-D3(BJ), 0.41 eV (255%) in rev-vdW-DF2, 0.01 eV (6%) in RPBE. An apparent activation energy of sticking is only a rough measure of the saddle's energy from the gas. RPBE has no dispersion term, so can put a state that dispersion binds, as it does a large adsorbed molecule, far too high. The methods' agreement is therefore also counted without it."], "members": [{"member": "C₂H₂(g) → C₂H₂*", "r²SCAN+rVV10": -2.03, "HSE06-D3(BJ)": -2.05, "rev-vdW-DF2": -1.64, "RPBE": -1.23}, {"member": "C₂H₄(g) → C₂H₄*", "r²SCAN+rVV10": -1.42, "HSE06-D3(BJ)": -1.43, "rev-vdW-DF2": -1.03, "RPBE": -0.55}, {"member": "GeCl₂(g) → GeCl₂*", "r²SCAN+rVV10": -1.4, "HSE06-D3(BJ)": -1.44, "rev-vdW-DF2": -0.95, "RPBE": -0.41}, {"member": "GeH₂(g) → GeH₂*", "r²SCAN+rVV10": -2.58, "HSE06-D3(BJ)": -2.51, "rev-vdW-DF2": -2.04, "RPBE": -1.64}, {"member": "SiCl₂(g) → SiCl₂*", "r²SCAN+rVV10": -2.24, "HSE06-D3(BJ)": -2.24, "rev-vdW-DF2": -1.69, "RPBE": -1.17}, {"member": "SiH₂(g) → SiH₂*", "note": "Its own record lists a doubt.", "r²SCAN+rVV10": -3.17, "HSE06-D3(BJ)": -3.1, "rev-vdW-DF2": -2.64, "RPBE": -2.31}, {"member": "SnCl₂(g) → SnCl₂*", "r²SCAN+rVV10": -1.16, "HSE06-D3(BJ)": -1.23, "rev-vdW-DF2": -0.8, "RPBE": -0.28}], "agreement": {"margin": 0.03, "all methods but RPBE": {"on_each_member's_sign": {"agree": 7, "disagree": 0}, "on_each_pair's_order": {"agree": 20, "disagree": 0, "too_close_to_tell": 1}}, "all methods": {"on_each_member's_sign": {"agree": 7, "disagree": 0}, "on_each_pair's_order": {"agree": 19, "disagree": 1, "too_close_to_tell": 1}}, "HSE06-D3(BJ) against r²SCAN+rVV10": {"on_each_member's_sign": {"agree": 7, "disagree": 0}, "on_each_pair's_order": {"agree": 20, "disagree": 0, "too_close_to_tell": 1}, "mean_difference": 0.0, "mean_absolute_difference_as_percent_of_the_mean_size": 2.0, "mean_absolute_difference_in_changes_between_members_as_percent_of_their_mean_size": 7.2}, "rev-vdW-DF2 against r²SCAN+rVV10": {"on_each_member's_sign": {"agree": 7, "disagree": 0}, "on_each_pair's_order": {"agree": 20, "disagree": 0, "too_close_to_tell": 1}, "mean_difference": 0.459, "mean_absolute_difference_as_percent_of_the_mean_size": 22.9, "mean_absolute_difference_in_changes_between_members_as_percent_of_their_mean_size": 11.0}, "RPBE against r²SCAN+rVV10": {"on_each_member's_sign": {"agree": 7, "disagree": 0}, "on_each_pair's_order": {"agree": 19, "disagree": 1, "too_close_to_tell": 1}, "mean_difference": 0.916, "mean_absolute_difference_as_percent_of_the_mean_size": 45.8, "mean_absolute_difference_in_changes_between_members_as_percent_of_their_mean_size": 12.4}}}]}